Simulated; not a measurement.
{"formula": "SrIrO3", "space_group": "Cmcm", "property": "magnetic moments under pressure", "method": {"name": "r²SCAN, from cells of slightly less and more volume with the shape and atoms relaxed, at 0 K", "program": "dft", "known_error": "In our tests of r²SCAN on three strongly magnetic metals, the net moment's fall with pressure was within 12% of the measured one in two of them, but three times too small in YFe₂, and in 29 crystals whose d ln m/d ln V was 1 or more, another meta-GGA found no magnetic order in half, and typically differed by a factor of two in the rest."}, "notes": ["The values leave out spin–orbit coupling.", "The remaining notes are on the crystal's structure and ground state.", "Without a U, r²SCAN can turn an insulating oxide or halide with moments into a metal.", "The magnetic orders were compared without spin–orbit coupling, which is strong on Ir, and can change which is lowest.", "r²SCAN can give a metal moments that are too large, or that the real one lacks, and can choose the wrong order."], "structure": {"cell": {"a": 3.231, "b": 10.178, "c": 7.474}, "sites": [["Sr", "4c", 0, 0.2482, 0.25], ["Ir", "4a", 0, 0, 0], ["O", "4c", 0, 0.934, 0.25], ["O", "8f", 0, 0.3805, 0.5453]], "relaxed_in": "r²SCAN", "starting_structure": "a calculated one from the Open Quantum Materials Database"}, "values": {"log_moment_slope_with_log_volume": 0.85, "hydrostatic_bulk_modulus_GPa": 169}, "measured": ["Measured on SrIrO3 (Pnma): bulk modulus 187.1 GPa."], "ground_state": {"method": "r²SCAN", "program": "dft", "energy_above_hull_meV_per_atom": 0, "magnetic_order": "antiferromagnetic"}, "notes_on_the_results": {"notes": ["With 2% less and more volume (steps of 0.02 in ln V), and the shape and atoms relaxed, in the same magnetic order, the pressure changes by +3.53 and −3.24 GPa, which is a bulk modulus of 169 GPa. Each 1% of volume changes a by 0.26%, b by 0.50% and c by 0.23%.", "The integral of the spin density's size, which is 0.17 μB per atom, changes by −1.80% when squeezed and by +1.60% when stretched, so d ln m/d ln V is 0.85.", "The remaining notes are on the crystal's structure and ground state.", "Spin–orbit coupling takes the ground state's density of states at the Fermi level from 0.27 to 0.38 per eV per atom."]}, "run_times": {"this_property": ["r²SCAN relaxation in a fixed cell, 6 runs (20 atoms, 384 k-points, spin-polarised): from 50 s (2 steps) to 80 s (4 steps) on 16 vCPUs (AMD EPYC), summing to 6.3 min."]}}